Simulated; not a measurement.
{"material": "amorphous SiO₂/largely crystalline HfO₂ with an oxide layer of 75% Dy and 25% Al", "family": "dipole layers between amorphous silica and largely crystalline hafnia", "design": {"dopant": "Dy", "codopant": "Al", "share": 25}, "added_cations_1e14_per_cm2": {"Al": 1.81, "Dy": 5.44}, "method": "Learned potentials made this structure. NEP89 quenched the two films, and PET-MAD relaxed them, and then, with every mass set to 25 u, melted the middle of the stack at 5000 K, held it at 3200 K for 4.5 ps, cooled it to 1400 K in 9 ps and then to 100 K, and relaxed it. r²SCAN in our DFT code at 500 eV (PAW, Γ point, dipole correction) then relaxed it for up to 12 steps, towards 0.12 eV/Å. Atoms tagged 0 stayed where the potentials put them, and those tagged 2 moved as one body. The undoped stacks' and crystalline oxides' values were calculated beforehand in our DFT code, with the same PAW files. A threshold shift is the vacuum step of a blank, which is the same stack with a layer of HfO₂, less this stack's. The learned potential is poor for open 4f shells, so it melted Y in place of Dy, and only the DFT relaxation tells the two apart. There Dy is trivalent, with its 4f electrons held in the core, so their levels are left out of the gap.", "check_against_measurements": "This method missed its check: for six elements, differences between mean shifts were 0.32 V off, where 0.25 was allowed and predicting no change gives 0.44. That supports a large change's direction, and not its size. The other quantities are unchecked. Measured with Al alone, in other stacks: +40 mV for each 10¹⁴/cm² (Suarez-Segovia et al., IEEE Electron Device Letters), and +0.12 V for 0.56 nm of its oxide (Zheng et al., IEEE Transactions on Electron Devices, 2022). Measured with Dy alone, in other stacks: about −0.25 V from a 1 nm cap, of which an unknown share reached the interface (Van Elshocht et al., Journal of Vacuum Science and Technology B 27, 209, 2009).", "limits": "There is no silicon channel, gate metal or fixed charge, and the layer was put at the interface by hand. The potentials have no explicit long-range electrostatics. PET-MAD's energies favour large dipoles more than r²SCAN's do, so it probably exaggerates differences between layers. The slab's free faces can set its gap. The melt's height is fixed by an assumed volume for each oxide, which the added thickness mostly repeats.", "note": "This is one small glass. Its step scatters from glass to glass by 0.6 to 1.2 V, depending on the layer, so only the mean of many is a prediction. A state's shares are as our DFT code divides it among the atoms, and another division would give other shares.", "caution": "Some of these results are doubtful; see the notes after them.", "zero_of_the_shifts": "The blank only adds HfO₂ to HfO₂, which should shift nothing, yet its vacuum step lies 0.26 ± 0.05 V from that of the stack with no layer, for an unknown cause. So the zero of these shifts is unsure by about that much, and those from the blank were mostly more negative than the measured ones.", "threshold_shift_of_all_cells_V": {"mean": -0.287, "standard_error": 0.082, "cells": 128, "mean_from_the_stack_with_no_layer": -0.023}, "r2SCAN": {"vacuum_step_hafnia_less_silica_eV": -1.478, "slab_gap_eV": 4.415, "highest_filled_state_shares": {"O": 0.94, "Si": 0.04, "Hf": 0.0, "Dy": 0.02, "Al": 0.0}, "lowest_empty_state_shares": {"O": 0.48, "Si": 0.01, "Hf": 0.4, "Dy": 0.1, "Al": 0.0}, "threshold_shift_V": -0.042, "largest_force_left_eV_per_angstrom": 0.104, "dopants": {"Al": {"effective_coordination_number": 3.92, "oxygen_bond_angstrom": 1.759, "share_of_its_oxygens_on_Si": 0.5, "share_of_its_oxygens_on_Hf": 0.38}, "Dy": {"effective_coordination_number": 5.13, "oxygen_bond_angstrom": 2.263, "share_of_its_oxygens_on_Si": 0.44, "share_of_its_oxygens_on_Hf": 0.48}}, "Si_O_Si_bridges": 42, "oxygens_on_one_Si": 12, "O_O_bonds": 0}, "structure_from_the_learned_potentials": {"cell_angstrom": [10.5, 10.5, 29.0], "elements": "O Si O Si O O O Si O O Si Si O O Si Si O Si O Si O O O O O O Si O O Si Si O Si O O O O O O O O O Si O Si Si Si Si O O O O O O O O Si Si O O O O Si Si O O Si O O O O Si O O Hf O Hf O O O O O O O Hf Hf O Hf O O O O O O O O O O O Hf O Hf O O O Hf Hf O Hf O Hf O O O O Hf O O O O O Hf Hf Hf O Hf O Hf O O O O O Hf Hf O Hf Hf Hf O Hf O Hf O Dy O Dy O Al O O O Dy O Dy O O Dy Al O O Dy O O", "tags": "10011010111001110001011000111001110010000001100101111000100010110011111012112111111111122212211122222221211122212221212122211111222121122221112211111111111111111111", "positions_angstrom": [[5.481, 1.601, 12.434], [8.084, 5.656, 6.64], [2.458, 1.23, 7.836], [8.978, 3.29, 11.425], [2.535, 5.209, 11.037], [4.621, 7.228, 5.545], [2.636, 3.001, 9.886], [8.967, 0.831, 7.224], [10.136, 3.363, 12.57], [4.5, 6.309, 9.925], [3.197, 3.769, 11.194], [7.81, 8.662, 6.841], [7.625, 8.585, 8.474], [5.777, 8.407, 10.61], [2.346, 6.529, 11.924], [6.681, 9.303, 9.631], [8.011, 5.58, 8.268], [2.859, 3.557, 5.807], [8.404, 7.239, 6.313], [9.748, 0.668, 14.546], [5.014, 1.647, 7.283], [9.136, 0.487, 13.025], [6.175, 6.515, 12.27], [6.356, 9.006, 6.209], [0.539, 3.223, 8.004], [4.599, 8.04, 8.008], [5.957, 2.695, 11.312], [9.29, 4.39, 10.266], [3.793, 7.287, 12.21], [5.016, 5.669, 5.959], [3.93, 6.607, 8.434], [7.445, 10.244, 10.741], [1.205, 7.416, 9.288], [1.717, 6.052, 13.33], [9.648, 1.973, 6.276], [4.716, 5.544, 7.537], [1.31, 0.89, 10.271], [10.43, 6.488, 8.992], [6.643, 5.344, 5.875], [5.637, 10.237, 8.798], [2.336, 6.854, 8.192], [2.965, 3.714, 7.418], [6.07, 1.26, 8.43], [8.525, 5.602, 13.069], [5.074, 7.107, 11.197], [10.417, 3.417, 6.486], [4.815, 8.59, 6.479], [8.806, 0.279, 11.426], [9.85, 0.458, 8.519], [9.95, 9.776, 10.914], [9.306, 9.823, 15.339], [2.718, 3.201, 12.65], [1.499, 7.423, 10.903], [3.967, 4.629, 5.212], [7.546, 1.38, 7.782], [0.984, 8.976, 9.084], [4.506, 0.626, 13.306], [3.644, 0.997, 6.694], [3.87, 9.921, 6.264], [9.304, 4.615, 6.255], [4.815, 3.854, 11.286], [1.226, 3.705, 5.503], [9.024, 5.812, 9.533], [7.845, 6.764, 12.22], [8.76, 9.914, 6.436], [3.258, 1.998, 5.447], [0.335, 10.328, 9.634], [5.482, 9.925, 13.929], [6.014, 2.141, 9.79], [8.301, 6.766, 10.653], [9.099, 1.768, 10.832], [2.073, 2.758, 8.371], [2.992, 7.507, 18.066], [3.081, 9.114, 21.966], [8.295, 2.058, 16.986], [8.285, 7.879, 20.167], [1.329, 8.0, 22.252], [4.856, 4.272, 16.027], [1.416, 7.689, 20.155], [1.343, 2.702, 20.168], [9.814, 3.143, 17.937], [8.39, 5.497, 19.198], [4.785, 2.35, 20.028], [5.075, 5.267, 19.152], [2.903, 1.498, 19.448], [3.022, 6.134, 19.541], [2.97, 4.175, 18.497], [10.08, 0.086, 23.355], [8.328, 4.184, 23.781], [4.827, 4.184, 23.788], [6.258, 10.183, 18.934], [8.331, 1.378, 23.73], [1.332, 9.438, 23.778], [3.316, 10.059, 19.142], [6.707, 2.777, 18.06], [0.997, 5.493, 18.969], [10.079, 9.114, 21.965], [8.328, 9.436, 23.78], [4.829, 6.627, 23.731], [3.081, 5.334, 23.357], [10.076, 1.337, 21.77], [3.081, 0.083, 23.357], [1.326, 6.628, 23.723], [8.338, 2.317, 20.199], [1.325, 1.38, 23.727], [10.19, 1.678, 19.547], [9.929, 6.687, 19.607], [1.439, 1.714, 17.885], [6.58, 0.084, 23.357], [3.082, 3.864, 21.966], [8.328, 2.748, 22.255], [0.853, 0.066, 19.759], [6.575, 3.865, 21.967], [3.081, 1.337, 21.775], [4.83, 9.435, 23.784], [1.164, 3.942, 17.548], [6.574, 6.588, 21.775], [4.882, 9.235, 16.423], [6.577, 9.116, 21.965], [1.18, 5.333, 16.046], [10.079, 6.586, 21.77], [8.328, 7.999, 22.254], [6.578, 5.333, 23.359], [1.454, 9.088, 18.642], [7.458, 7.957, 15.63], [2.371, 1.119, 16.145], [4.742, 7.65, 20.128], [4.796, 8.817, 18.431], [1.332, 4.186, 23.78], [3.081, 6.587, 21.773], [4.833, 1.378, 23.733], [6.463, 7.648, 18.097], [8.331, 6.625, 23.724], [4.84, 3.645, 17.824], [6.712, 6.451, 19.65], [10.08, 3.862, 21.965], [4.829, 7.997, 22.256], [1.331, 2.748, 22.253], [10.08, 5.334, 23.354], [0.886, 0.809, 14.487], [6.583, 1.46, 19.675], [8.904, 0.632, 18.208], [4.828, 2.747, 22.257], [6.578, 1.339, 21.773], [1.707, 7.486, 15.764], [10.177, 8.119, 18.106], [3.197, 4.594, 14.716], [4.191, 1.214, 14.908], [5.497, 0.17, 15.635], [1.819, 9.646, 16.67], [3.933, 1.736, 17.566], [3.134, 0.268, 12.642], [10.316, 5.131, 14.033], [8.07, 8.175, 12.974], [5.502, 7.795, 14.664], [7.365, 3.342, 11.787], [2.01, 3.045, 15.767], [1.354, 1.479, 12.296], [8.831, 8.26, 14.565], [6.998, 0.633, 16.308], [3.657, 6.768, 15.101], [8.046, 9.124, 17.46], [9.202, 2.051, 15.219], [10.245, 7.268, 14.764]]}, "structure_after_r2SCAN": {"cell_angstrom": [10.5, 10.5, 29.0], "elements": "O Si O Si O O O Si O O Si Si O O Si Si O Si O Si O O O O O O Si O O Si Si O Si O O O O O O O O O Si O Si Si Si Si O O O O O O O O Si Si O O O O Si Si O O Si O O O O Si O O Hf O Hf O O O O O O O Hf Hf O Hf O O O O O O O O O O O Hf O Hf O O O Hf Hf O Hf O Hf O O O O Hf O O O O O Hf Hf Hf O Hf O Hf O O O O O Hf Hf O Hf Hf Hf O Hf O Hf O Dy O Dy O Al O O O Dy O Dy O O Dy Al O O Dy O O", "tags": "10011010111001110001011000111001110010000001100101111000100010110011111012112111111111122212211122222221211122212221212122211111222121122221112211111111111111111111", "positions_angstrom": [[5.35, 1.472, 12.339], [8.084, 5.656, 6.64], [2.458, 1.23, 7.836], [8.914, 3.261, 11.398], [2.55, 5.191, 11.139], [4.621, 7.228, 5.545], [2.668, 3.062, 9.852], [8.967, 0.831, 7.224], [10.088, 3.303, 12.523], [4.453, 6.292, 9.931], [3.185, 3.736, 11.206], [7.81, 8.662, 6.841], [7.625, 8.585, 8.474], [5.732, 8.403, 10.583], [2.311, 6.542, 11.948], [6.654, 9.272, 9.598], [8.011, 5.58, 8.268], [2.859, 3.557, 5.807], [8.404, 7.239, 6.313], [9.488, 0.523, 14.412], [5.014, 1.647, 7.283], [8.755, 0.447, 12.961], [6.128, 6.499, 12.225], [6.356, 9.006, 6.209], [0.539, 3.223, 8.004], [4.599, 8.04, 8.008], [5.901, 2.624, 11.317], [9.243, 4.377, 10.257], [3.769, 7.302, 12.228], [5.016, 5.669, 5.959], [3.93, 6.607, 8.434], [7.478, 10.189, 10.644], [1.206, 7.417, 9.273], [1.568, 6.117, 13.308], [9.648, 1.973, 6.276], [4.716, 5.544, 7.537], [1.334, 1.002, 10.106], [10.43, 6.488, 8.992], [6.643, 5.344, 5.875], [5.637, 10.237, 8.798], [2.336, 6.854, 8.192], [2.965, 3.714, 7.418], [6.07, 1.26, 8.43], [8.42, 5.5, 12.948], [5.029, 7.114, 11.18], [10.417, 3.417, 6.486], [4.815, 8.59, 6.479], [8.768, 0.28, 11.36], [9.85, 0.458, 8.519], [10.08, 9.912, 10.989], [9.074, 9.703, 15.245], [2.635, 3.092, 12.6], [1.515, 7.416, 10.877], [3.967, 4.629, 5.212], [7.546, 1.38, 7.782], [0.984, 8.976, 9.084], [4.314, 0.453, 13.093], [3.644, 0.997, 6.694], [3.87, 9.921, 6.264], [9.304, 4.615, 6.255], [4.796, 3.818, 11.345], [1.226, 3.705, 5.503], [9.022, 5.803, 9.517], [7.805, 6.722, 12.147], [8.76, 9.914, 6.436], [3.258, 1.998, 5.447], [0.376, 10.362, 9.596], [5.229, 9.704, 13.696], [5.991, 2.151, 9.773], [8.264, 6.764, 10.589], [9.083, 1.763, 10.766], [2.073, 2.758, 8.371], [2.55, 7.186, 17.77], [2.59, 8.765, 21.683], [7.896, 1.771, 16.77], [7.796, 7.573, 19.874], [0.838, 7.651, 21.969], [4.596, 3.844, 15.873], [0.965, 7.375, 19.877], [0.885, 2.4, 19.896], [9.399, 2.854, 17.754], [7.934, 5.2, 18.895], [4.326, 2.0, 19.774], [4.63, 4.93, 18.949], [2.422, 1.121, 19.208], [2.573, 5.82, 19.276], [2.539, 3.877, 18.26], [9.589, -0.262, 23.071], [7.837, 3.836, 23.498], [4.336, 3.835, 23.505], [5.836, 9.818, 18.666], [7.84, 1.03, 23.446], [0.84, 9.09, 23.495], [2.898, 9.704, 18.903], [6.284, 2.437, 17.857], [0.538, 5.185, 18.712], [9.588, 8.766, 21.682], [7.837, 9.088, 23.497], [4.338, 6.278, 23.448], [2.59, 4.985, 23.074], [9.585, 0.988, 21.487], [2.59, -0.265, 23.074], [0.835, 6.28, 23.44], [7.856, 1.987, 19.944], [0.834, 1.031, 23.444], [9.725, 1.383, 19.304], [9.474, 6.371, 19.326], [1.036, 1.43, 17.599], [6.088, -0.264, 23.074], [2.591, 3.516, 21.683], [7.836, 2.4, 21.972], [0.492, -0.196, 19.472], [6.084, 3.517, 21.684], [2.59, 0.989, 21.492], [4.339, 9.086, 23.501], [0.772, 3.625, 17.314], [6.083, 6.239, 21.492], [4.484, 8.955, 16.136], [6.086, 8.767, 21.682], [1.011, 5.109, 15.879], [9.588, 6.238, 21.487], [7.837, 7.651, 21.971], [6.087, 4.985, 23.076], [1.01, 8.778, 18.369], [7.244, 7.748, 15.447], [2.034, 0.844, 15.913], [4.261, 7.321, 19.84], [4.354, 8.487, 18.136], [0.841, 3.838, 23.497], [2.589, 6.239, 21.49], [4.342, 1.029, 23.45], [5.987, 7.294, 17.793], [7.84, 6.277, 23.441], [4.428, 3.285, 17.671], [6.253, 6.127, 19.361], [9.589, 3.514, 21.682], [4.338, 7.649, 21.972], [0.84, 2.4, 21.97], [9.589, 4.986, 23.07], [0.62, 0.597, 14.251], [6.123, 1.102, 19.411], [8.483, 0.338, 18.0], [4.337, 2.398, 21.974], [6.087, 0.991, 21.49], [1.632, 7.245, 15.526], [9.703, 7.865, 17.914], [2.981, 4.296, 14.617], [3.894, 0.97, 14.692], [5.155, -0.107, 15.411], [1.494, 9.372, 16.44], [3.53, 1.386, 17.363], [2.962, 0.152, 12.361], [10.192, 5.046, 13.969], [8.092, 8.125, 12.856], [5.304, 7.544, 14.441], [7.316, 3.235, 11.812], [1.662, 2.778, 15.54], [1.214, 1.429, 12.171], [8.685, 8.132, 14.505], [6.65, 0.334, 16.088], [3.594, 6.409, 14.964], [7.636, 8.815, 17.345], [8.972, 1.899, 15.112], [10.063, 7.113, 14.737]]}, "notes_on_the_results": {"known_limit": "Where our DFT code holds a lanthanide's 4f shell in the core, it uses pslibrary's PAW files with an added f projector. That projector was set by agreement with VASP, so a repeat in VASP isn't wholly independent. "}, "run_times": ["melt and quench of 2 cells with the learned potential PET-MAD, 64 runs (164 atoms): 2,226 to 5,604 s each on 4 vCPUs (AMD EPYC, Intel Xeon).", "r²SCAN relaxation in our DFT code, 128 runs (164 atoms): 126 to 999 s each on 16 vCPUs (AMD EPYC, Intel Xeon).", "HSE06 single point in our DFT code, 4 runs (164 atoms): 630 to 1,630 s each on 16 vCPUs (AMD EPYC, Intel Xeon)."]}